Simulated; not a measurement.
{"fragment": "Al(CH3)2Cl", "formula": "AlC2H6Cl", "covered_by": "Ru*, 24 in the cell, or 22.3 a nm²", "face": "RuAl(100)", "about": "Part of a network of reactions for the thermal atomic layer deposition of RuAl on itself. The slab was cut from the crystal at rev-vdW-DF2's lattice (a = 2.993 Å), and is 8.8 Å thick, with its lowest 57% of atoms held and Al outermost. In rev-vdW-DF2 it had the lowest surface energy of 8 endings of 5 low-index faces that aren't polar, each in its smallest cell, at chemical potentials midway between those of the film's equilibria with its two neighbouring solids. In rev-vdW-DF2's tests of this slab with Cl, CO and an adatom, a finer k-mesh than the energies' moved an energy of adsorption by up to 0.02 eV (0.9%), a wider cell (where the site was the same) by 0.02 eV (0.9%), and more held layers by 0.02 eV (1.2%), where the percentages are of those energies' mean size.", "method": "Plane-wave PAW DFT in our DFT code. rev-vdW-DF2 made the structures and vibrations, from starts that learned potentials proposed, and r²SCAN+rVV10, optB88-vdW and RPBE are single points on those structures. optB88-vdW is close kin to rev-vdW-DF2, so their agreement shows little. RPBE has no dispersion, so it binds large fragments too weakly, to the slab and to each other. A star marks what is adsorbed. Energies are electronic, with no zero-point energy unless they say so. PET-MAD ran with D3 dispersion. The slab is Al48Ru36, with its lowest 48 atoms held, in a cell of 1.07 nm² by 30 Å, with a dipole correction. Its k-mesh is 2×2 shifted for structures and 3×3 for energies, which are extrapolated from a Gaussian smearing of 0.2 eV. Each energy had a search for lower electronic states. rev-vdW-DF2's also tested for a magnet, and the other methods have spin only where it found one. In a bond or a structure the slab's atoms are marked (s) and the layer's (l), and z is from the slab's highest atom under the layer alone. Atoms count as bonded within 1.22 times the sum of their covalent radii plus 0.1 Å, and hollows of different stacking aren't told apart. Wavenumbers are with the slab held still, so by the reduced mass the stretch of a bond to one of its atoms is too low, by up to about half where that atom is much the lighter. The layer is held still too, so the stretch of a heavy atom's bond to one of its light atoms can be several times too low. The layer serves as the surface. Its atoms stay near their places in the lowest arrangement found in which all touch the slab, and none of the slab's moves by over about 1.8 Å. Each energy is taken against that layer alone. Whatever the equation names is added to the whole layer. Whether such a layer would form, or last at a process's temperature, isn't tested here.", "the_layer_alone_in_rev-vdW-DF2": {"copies_by_their_bonds": {"Ru to 4 Al and 1 Ru": 12, "Ru to 1 Al": 12}, "contacts_of_bonding_length_between_copies": {"Ru–Ru": 96}}, "known_errors": ["Against 9 binding energies of H, O and small molecules on Ru, Rh and Ir, derived from measurements, the mean absolute error was 0.33 eV (29% of the mean size) in rev-vdW-DF2, 0.49 (43%) in r²SCAN+rVV10, 0.33 (29%) in optB88-vdW and 0.29 (25%) in RPBE. In rev-vdW-DF2, all of them were too strong. RPBE's error is mostly that of NH₃ and two alkanes, which it binds too weakly or not at all. In rev-vdW-DF2, 7 differences between them of over 0.2 eV (0.61 on average) were 25% off, and 100% had the right sign. So rev-vdW-DF2 missed our pass mark (0.2 eV and 25%, with differences under 50% off and 85% right in sign). Trends between faces are barely tested. No measured case had a halogen, a precursor or a large ligand, or was on Mo or a compound.", "In all 26 whole reactions that were checked against tabulated enthalpies (of metal halides, carbonyls and RuO₄), all four methods put the way from the gaseous precursor to the film too far uphill, by a mean 1.6 to 1.9 eV a molecule (47% to 57% of the mean size). Their spread doesn't show this error, and how it's shared among the steps is unknown.", "That check is of clean faces. Among spectators only two values were checked, water's binding among O on Ru and CO's barrier to burning among O on Rh (with 0.44 of a layer, against the measured 0.5), and the mean absolute error was 0.18 eV (20% of the mean size) in rev-vdW-DF2, 0.33 (37%) in r²SCAN+rVV10, 0.18 (21%) in optB88-vdW and 0.27 (30%) in RPBE. These are too few for a pass.", "A lower arrangement may exist. A fragment that is no step's reactant has seldom had such a start.", "Of 161 random states and tops on covered faces, a search twice as long from another seed found one lower by over 0.1 eV for 29 (18%), by 1.12 eV at most, and only a higher one for 25. It found one for 1 of the 2 that had none.", "In 14 random cases with no spin in the narrower cells, VASP's r²SCAN+rVV10 gave the saddles' heights over their two ends within 0.008 eV of this program's on average (1.0% of their mean size), and 0.04 eV at worst."], "search": "The learned potential PET-MAD relaxed 112 starts, and then 64 changes to the lowest. The starts brought the free molecule down onto the layer, and as that could bond its centre to the surface, 48 more were docked. Another learned potential relaxed the lowest again, with more starts. DFT relaxed 5 of the proposed structures.", "reaction": "Al(CH3)2Cl(g) → Al(CH3)2Cl*", "its_energy_eV": {"covered": {"r²SCAN+rVV10": -3.53, "optB88-vdW": -3.57, "RPBE": -1.68, "signs": "agree"}, "clean": {"rev-vdW-DF2": -1.77, "r²SCAN+rVV10": -1.95, "optB88-vdW": -1.79, "RPBE": -0.88}}, "rise_from_the_clean_face_eV": {"r²SCAN+rVV10": -1.58, "optB88-vdW": -1.78, "RPBE": -0.8, "signs": "agree"}, "in_rev-vdW-DF2": {"bonded": "Al to 2 Ru; C to 1 Ru; Cl to 2 Ru", "bonded_on_the_clean_face": "Al to 4 Al and 1 Ru; C to 1 Al; Cl to 1 Al", "bonds_to_the_slab_Å": {"Al1–Ru(l)": [2.46, 2.66], "C6–Ru(l)": [2.2], "Cl10–Ru(l)": [2.47, 2.49]}, "own_bonds_Å": {"Al1–C2": 1.96, "Al1–C6": 2.24, "Al1–Cl10": 2.49}, "bader_charge_e": 0.29, "bader_charges_e": {"Al1": 2.06, "C2": -0.7, "C6": -0.55, "Cl10": -0.62}, "work_function_eV": {"the_layer_alone": 5.1, "with_it": 4.68}, "moment_of_the_cell_μB": {"the_layer_alone": 11.41, "with_it": 2.43}, "wavenumbers_cm-1": "57 83 103 114 121 138 157 170 183 230 258 283 404 512 626 651 665 679 1170 1175 1354 1370 1397 1404 2878 2931 2932 2978 3007 3016", "structure_Å": "Al1 0.00 0.00 5.21; C2 -0.78 0.11 7.00; H3 -0.02 0.07 7.80; H4 -1.49 -0.72 7.16; H5 -1.35 1.04 7.12; C6 1.40 -1.73 5.45; H7 2.26 -2.35 5.15; H8 0.67 -2.38 5.97; H9 1.82 -1.02 6.19; Cl10 1.75 1.76 5.36; Ru(l) 1.17 -1.42 3.29; Ru(l) -1.12 0.13 3.02; Ru(l) 0.63 2.41 3.25; Ru(l) 2.80 0.81 3.30"}, "doubts": ["Some of these results are doubtful; see the notes after them."], "notes_on_the_results": {"doubts": ["Al(CH3)2Cl* moves distant atoms of the slab or the layer by up to 0.48 Å, so its energy may include a change of the face itself.", "Al(CH3)2Cl* has a moment in r²SCAN+rVV10 that differs from rev-vdW-DF2's by over 2 μB, so that energy may include the slab's own magnetism.", "On PET-MAD 82 of 112 starts of Al(CH3)2Cl* broke up, so it may split as it lands. Its state is only the lowest that stayed whole.", "The layer itself may not last. In rev-vdW-DF2 a structure of it in which a copy rose out of contact with the slab lay 0.42 eV lower, and was set aside.", "The layer alone has a moment in r²SCAN+rVV10 that differs from rev-vdW-DF2's by over 2 μB, so that energy may include the slab's own magnetism."]}, "run_times": ["a search for a fragment's layers with the learned potential PET-MAD (109 atoms): 1,472 s on 16 vCPUs (AMD EPYC).", "anneals by molecular dynamics, and relaxations with a learned potential, and not DFT (108 atoms): 94 s on one shared H100.", "relaxations with a learned potential, and not DFT, 2 runs (108 to 118 atoms): 1 to 32 s each on one shared H100.", "rev-vdW-DF2 relaxation of a slab in our DFT code, 9 runs (108 to 118 atoms): 149 to 767 s each on 16 vCPUs (AMD EPYC, Intel Xeon).", "rev-vdW-DF2 single point on a slab in our DFT code, with a search for lower electronic states, 3 runs (108 to 118 atoms): 185 to 644 s each on 32 vCPUs (AMD EPYC).", "a search for a fragment's poses with the learned potential PET-MAD (118 atoms): 1,163 s on 16 vCPUs (Intel Xeon).", "r²SCAN+rVV10 single point on a slab in our DFT code, with a search for lower electronic states, 2 runs (108 to 118 atoms): 306 to 1,836 s each on 32 vCPUs (AMD EPYC, Intel Xeon).", "optB88-vdW single point on a slab in our DFT code, with a search for lower electronic states, 2 runs (108 to 118 atoms): 135 to 306 s each on 32 vCPUs (AMD EPYC).", "RPBE single point on a slab in our DFT code, with a search for lower electronic states, 2 runs (108 to 118 atoms): 267 to 822 s each on 32 vCPUs (AMD EPYC, Intel Xeon).", "rev-vdW-DF2 single point on a slab in our DFT code, with a search for lower electronic states (108 atoms): 555 s on 16 vCPUs (Intel Xeon).", "rev-vdW-DF2 force constants of an adsorbate by finite differences in our DFT code, 2 runs (118 atoms): 1,045 to 1,449 s each on 16 vCPUs (AMD EPYC)."]}